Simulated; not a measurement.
{"defect": "a dangling bond on Si, backed by two O and one Si", "passivant": "Sb in place of the Si", "place": "1.4 Å into the amorphous SiO₂ from interface 1, Si(110) under SiO₂", "stack": "SiO₂ on Si(110)", "series": ["one dangling bond's passivants (at H123, a dangling bond on Si, backed by two O and one Si) in a stack of SiO₂ on Si(110), by the passivant", "Sb in place of the Si on the dangling bonds in a stack of SiO₂ on Si(110)", "Sb in place of the X (X is the site's own atom), at the dangling bond that H123 leaves in a stack of SiO₂ on Si(110), and in stacks of the same bonding, by the channel's share of Ge"], "model": "The clean cell has 231 atoms and is 10.9 × 11.5 Å in the plane. It repeats 19 Å of Si and 12 Å of amorphous SiO₂, with no vacuum. In the plane the Si has r²SCAN's lattice constant (a = 5.444 Å). The film is one small, fully bonded network of about 2.3 g/cm³, which stands in for the glass. The channel's atoms with one, two and three bonds to O number 10, 1 and 0 at interface 1, and 10, 0 and 0 at interface 2. The cell is one of 48 networks that were annealed by switching bonds under a model of springs, with six H atoms on chosen sorts of site. The learned potential PET-MAD relaxed the lowest, and r²SCAN chose among eight for a low energy, a clean gap, a small field in the channel and a usual density. The cell was aged until 47 anneals and pushes with PET-MAD proposed nothing that r²SCAN put 0.01 eV lower. r²SCAN then relaxed its atoms and its period. A real interface has many local structures, and this is only one.", "method": "Plane-wave PAW DFT in our DFT code, with waves that fade out about a cutoff of 510 eV and end at 561, the one k-point (¼, ¼, ¼) and 0.01 eV of Gaussian smearing. The meta-GGA r²SCAN and the screened hybrid HSE06 each relaxed all the atoms, at a fixed lattice. The learned potential PET-MAD, which knows no charge, relaxed 12 starts of the bare defect and 15 with the passivant, and proposed their forms. Rough neutral single points, and then the relaxed states' orbitals, suggested which charges could be stable with the Fermi level between about -1.6 and 2.7 eV on HSE06's scale below. No charge past ±4 was tried, nor past ±2 in a cell that differs from the clean one only by an O atom or an added H. r²SCAN relaxed the likeliest forms, and any that were built by rule, with the charge +1, 0 or −1 when bare and +2, +1, 0, −1 or −2 with the passivant. HSE06 relaxed the lowest of them, and further starts. Each charge's lowest state was then solved again with a free spin and a search for lower electronic states. A charge counts only if it stays at the defect, and its periodic images are removed by this study's own solution of Komsa and Pasquarello's model for layered dielectrics. The single points are only of the charges that HSE06 holds. So small a cell can't show a shallow level. A layer's band edges are calculated apart, in the same functional on a k-mesh, and lined up by the potential at its inner atoms. They are the bulk material's, and lack a thin layer's confinement, though a monolayer's are those of the lone sheet. A crystal's have r²SCAN's shift from spin–orbit coupling, which nothing else has, and a glass's lie in the tails of its bands. No energy has vibrations or temperature.", "known_errors": "Against 10 measured activation energies of H₂'s reaction with dangling bonds and of the H's loss, with zero-point terms, HSE06 was 0.35 eV off on average (16% of their size). That missed our marks, but beat predicting no change between like cases. The others' mean misses were: HISS 0.36 eV (17%), r²SCAN 0.39 eV (18%). At the Si and Ge of a channel, its barriers counted from H₂ in the gas were on average 0.33 eV too low (21%), and its energies to free an H atom 0.48 eV too high (18%). Some of the measured barriers count from H₂ dissolved in the oxide, which could move that first error by 0.1 eV (6%) either way. Those are all in Si, SiGe, SiC or SiO₂, and no other material's, passivant's or step's energy was checked. r²SCAN's anharmonic X–H stretches were on average 2.6% from 12 measured ones, some of them on free surfaces. That failed our check, as it did no better between like cases than predicting no change. Against 10 measured levels of dangling bonds at Si and SiC under SiO₂, HSE06 was 0.58 eV off on average (28% of the gap). That failed our check, as it did no better between like cases than predicting no change. On Si its +1/0 levels were on average 0.31 eV too low (28%), and its 0/−1 levels 0.13 eV too high (12%). On SiC those of a C adatom over a second-layer C, which may not be the measured centre, were 2.01 eV too high (62%). Against 46 measured levels of main-group defects in bulk crystals, placed in the middle of such stacks' channels, HSE06 gave a value for 43, and was 0.13 eV off on average (7% of the gap). That missed our marks, but beat predicting no change between like cases. Against 24 measured levels of transition metals placed likewise, HSE06 was 0.18 eV off on average (13% of the gap). That passed our check. Against 9 measured levels in insulators, which are less surely assigned, HSE06 gave a value for 7, and was 0.54 eV off on average (8% of the insulator's calculated gap), mostly too low. That missed our marks, but beat predicting no change between like cases. Against 36 measured valence offsets at insulators, HSE06 was 0.73 eV off on average (36% of their size), mostly too low. That missed our marks, but beat predicting no change between like cases. HSE06's isotropic hyperfine couplings were a median of 22% from 9 measured ones. That missed our marks, but beat predicting no change between like cases. This stack's HSE06 barrier for holes from Si into amorphous SiO₂, as a mean over its interfaces, is 0.91 eV (20%) under the median of 4 laboratories' measurements. This stack's HSE06 barrier for electrons from the valence edge of Si into amorphous SiO₂, as a mean over its interfaces, is 0.33 eV (8%) under the median of 2 laboratories' measurements. A 4×4 k-mesh moved r²SCAN's formation energies of seven defects by up to 0.03 eV (about 1%) in a stack on Si that is 12 Å wide, and a Si vacancy's by 0.18 eV (about 5%) in one of 11 Å. The search for forms had one round unless the method says two, and it can miss a lower one, above all in a glass. After one round, a harder search put some charge over 0.1 eV lower in r²SCAN in 18 of 70 random defects, by 0.55 eV on average (19% of those formation energies) and up to 1.3. After two, a third round did so in 8 of 50 others, by 0.47 eV on average (23% of those formation energies) and up to 1.0. A state with fewer than two unpaired electrons had our DFT code's light search for lower electronic states, and its standard one lowered none of 180 such states. In 139 defects, VASP's r²SCAN levels on the same structures differed by 0.02 eV on average (0.8% of the first layer's HSE06 gap). In 73 cases drawn at random, a wider search from another seed found a passivated form over 0.1 eV lower in r²SCAN for 21, by up to 3.44 eV (74% of its binding energy). In 69 cases, VASP's r²SCAN binding energy on the same structures differed by 0.03 eV on average (0.5%).", "notes": ["Bare: The defect may have further levels in its own layer's wider gap, since a charge whose orbital lies in the bands of Si can't be kept on it here.", "Bare: At a level outside the gap of Si, one of the two charges would in time give its carrier to those bands. It stays at the defect here, since this thin cell's gap is wider or its own atoms hold it.", "With the passivant: Other charges were tried only in r²SCAN, which gave none that HSE06 took up. This cell can't show a shallow level.", "With the passivant: The defect may have further levels in its own layer's wider gap, since a charge whose orbital lies in the bands of Si can't be kept on it here."], "conventions": "Edges, levels and orbitals count from each functional's own valence edge of Si, where that layer comes nearest to the bare defect. A built-in field makes that edge vary with depth, which moves any energy that changes the charge. A binding energy is what it takes to remove the passivant, and a reaction energy is negative where passivation gives energy off. A solid element has its r²SCAN structure, a dense k-mesh, and no spin unless it's Cr, Mn, Fe, Co or Ni. An energy at an edge or at mid-gap has the Fermi level there in Si, and each defect in its lowest held charge. Atoms keep their numbers in the clean stack, added ones follow those, and z runs across the layers. Each near atom is at its periodic image nearest the defect, so a bond may cross the cell's edge. An IAO charge is an atom's charge in our DFT code's intrinsic atomic orbitals.", "band_edges_eV": {"HSE06": {"Si": {"valence": 0.0, "conduction": 1.13}, "amorphous SiO₂": {"valence": -3.53, "conduction": 3.94}}, "HISS": {"Si": {"valence": 0.0, "conduction": 1.41}, "amorphous SiO₂": {"valence": -4.02, "conduction": 4.53}}, "TASK": {"Si": {"valence": 0.0, "conduction": 1.0}, "amorphous SiO₂": {"valence": -3.3, "conduction": 5.2}}, "r²SCAN": {"Si": {"valence": 0.0, "conduction": 0.76}, "amorphous SiO₂": {"valence": -2.95, "conduction": 3.41}}, "G₀W₀ from HSE06, in the bulk crystal, on HSE06's scale, with no like correction to the defect's levels": {"known_error": "G₀W₀'s edges aren't shown to be better than the hybrids'. It has no vertex terms or vibrations, its gap of Si is 1.41 eV, or 26% over the 1.12 measured at room temperature, and a start from r²SCAN made seven crystals' gaps 6 to 15% narrower.", "Si": {"valence": -0.55, "conduction": 0.86}}}, "reaction_energy_at_mid-gap_eV": {"exchanging atoms with rhombohedral Sb and Si": {"HSE06": 1.2, "HISS": 1.32, "r²SCAN": 1.13}}, "effect on the gap of Si": {"bare, it has a deep level in the gap; with the passivant, it is neutral across the gap": ["HSE06", "HISS", "r²SCAN"]}, "lowest_held_charges_as_the_Fermi_level_rises_through_that_gap": {"bare": {"HSE06": ["+1", "0"], "HISS": ["+1", "0"], "TASK": ["+1", "0"], "r²SCAN": ["+1", "0"]}, "passivated": {"HSE06": ["0"], "HISS": ["0"], "r²SCAN": ["0"]}}, "charge_transition_levels_eV": {"bare": {"+1/0": {"HSE06": 0.62, "HISS": 0.77, "TASK": 0.24, "r²SCAN": 0.29}, "0/−1": {"HSE06": 1.54, "HISS": 1.91, "TASK": 1.44, "r²SCAN": 1.25}}, "passivated": "No deep level was found."}, "agreement_of_the_functionals": {"all_give_the_reaction_with_the_elements_one_sign": true, "all_give_one_effect_on_the_gap": true}, "bare_at_mid-gap_in_HSE06": [{"charge": "+1", "net_spin_moment_mu_B": 0, "atoms": [{"atom": "Si122", "bonds_angstrom": {"O228": 1.576, "O189": 1.584, "Si113": 2.294}, "bond_angles_degrees": [116.7, 119.7, 123.3], "iao_charge": 1.4, "iao_charge_in_the_clean_stack": 1.2}], "largest_move_of_a_host_atom_angstrom": {"within 5 Å": 0.57, "beyond": 0.2}, "localised_orbitals": [{"eV": 1.14, "spin": "both", "filling": 0.0, "share_on_the_near_atoms": 0.68, "largest_shares": {"Si122": 0.33, "Si113": 0.08, "Si105": 0.06}}], "included_correction_for_periodic_images_eV": 0.07}], "passivated_in_HSE06": [{"charge": "0", "net_spin_moment_mu_B": 0, "atoms": [{"atom": "Sb232", "bonds_angstrom": {"O228": 1.935, "O189": 1.949, "Si113": 2.623}, "bond_angles_degrees": [97.1, 97.6, 102.2], "iao_charge": 1.18}], "new_bonds_angstrom": {"Si113–Sb232": 2.62, "O189–Sb232": 1.95, "O228–Sb232": 1.94}, "largest_move_of_a_host_atom_angstrom": {"within 5 Å": 0.25, "beyond": 0.16}, "included_correction_for_periodic_images_eV": 0.0, "near_atoms_angstrom": {"Sb232": [0.0, 0.0, 0.0], "O228": [1.33, 1.39, 0.25], "O189": [1.17, -1.52, 0.35], "Si113": [-0.07, 0.05, -2.62], "O202": [-1.53, -1.74, 2.23], "O193": [-2.15, 2.17, -1.23], "Si157": [2.06, -2.64, -0.37], "Si154": [1.95, 2.78, -0.22], "O205": [-2.09, -2.38, -1.46], "Si118": [-1.31, 2.06, -2.66], "Si117": [-1.22, -1.99, -2.82], "O163": [-2.29, 0.95, 2.88], "Si130": [-2.62, -0.64, 2.72], "O226": [3.2, -1.95, -1.28], "O197": [1.0, 3.68, -1.19], "O186": [1.17, -3.61, -1.32], "O175": [-3.73, -0.7, 1.52]}}], "charges_tried_and_not_held_with_the_passivant": {"r²SCAN": {"+2": "a hole lay in the stack's own filled states, wholly or in part", "+1": "a hole lay in the stack's own filled states, wholly or in part", "−1": "an electron lay in the stack's own empty states, wholly or in part", "−2": "an electron lay in the stack's own empty states, wholly or in part"}}, "run_times": ["r²SCAN relaxation in our DFT code, 17 runs (230 to 231 atoms): 48 to 625 s each on 16 vCPUs (AMD EPYC, AMD EPYC 9755, AMD EPYC 9R45, Intel Xeon 6975P-C).", "search of the defect's forms with the learned potential PET-MAD, 2 runs (230 atoms): 171 to 228 s each on 16 vCPUs (AMD EPYC).", "r²SCAN single point with a search for lower states in our DFT code, 5 runs (230 to 231 atoms): 84 to 170 s each on 16 vCPUs (AMD EPYC, Intel Xeon).", "r²SCAN rough single points on the proposed forms in our DFT code, 3 runs (230 atoms): 53 to 104 s each on 16 vCPUs (AMD EPYC, Intel Xeon 6975P-C).", "HSE06 relaxation in our DFT code, 5 runs (230 to 231 atoms): 184 to 386 s each on 16 vCPUs (AMD EPYC).", "HSE06 single point with a search for lower states in our DFT code (231 atoms): 36 s on one H100.", "HSE06 relaxation in our DFT code (230 atoms): 28 s on one H200.", "HSE06 single point with a search for lower states in our DFT code, 3 runs (230 atoms): 28 to 47 s each on one H200.", "HISS single point with a search for lower states in our DFT code, 3 runs (230 atoms): 53 to 62 s each on one H200.", "HISS single point with a search for lower states in our DFT code (231 atoms): 59 s on one H100.", "TASK single point with a search for lower states in our DFT code, 4 runs (230 to 231 atoms): 85 to 161 s each on 16 vCPUs (AMD EPYC).", "HSE06 single point with a search for lower states in our DFT code (230 atoms): 755 s on 32 vCPUs (Intel Xeon).", "HISS single point with a search for lower states in our DFT code (230 atoms): 525 s on 32 vCPUs (AMD EPYC)."]}